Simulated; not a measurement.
{"formula": "CaMn2O2(PO4)2", "space_group": "Fddd", "property": "infrared spectrum", "method": {"name": "r²SCAN+U (U = 1.7 eV on Mn), from the harmonic vibrations at Γ and the Born charges, with those charges from Berry phases, and with the electronic permittivity in HSE06", "program": "dft", "known_error": "In our tests of r²SCAN on 200 measured infrared and Raman lines of 41 crystals, half of the frequencies were within 1.6% and nine in ten within 7%, soft ones worst, but no intensity was compared with a measurement; none of those tests was on a magnet."}, "notes": ["In our tests HSE06's electronic permittivity was 5% below the measured one in MnO, and 7 to 25% below PBEsol+U's in four oxides.", "By symmetry, the optical modes are 8Ag + 9B1g + 11B2g + 11B3g, seen in Raman spectra alone; 11B1u + 13B2u + 13B3u, seen in infrared spectra alone; and 11Au, seen in neither.", "Only a few kinds of bond are examined in naming a mode's motion, so it may also stretch others.", "The lines are at their harmonic, transverse frequencies. Stability away from Γ wasn't calculated. Intensities are areas, averaged over directions and for a mole of the formula as it's written. A relative one has the largest as 100, and is null where symmetry forbids the line. Brackets give the direction of the field that is absorbed. Only the main shares of the kinetic energy are given.", "The remaining notes are on the crystal's structure and ground state.", "In our tests on oxides, the gap in r²SCAN with a U missed measured ones by 0.5 eV on average, and was about as often too wide as too narrow.", "r²SCAN+U can choose the wrong magnetic order, or give one to a crystal that really has none."], "structure": {"origin_choice": 2, "cell": {"a": 7.072, "b": 11.303, "c": 15.801}, "sites": [["Ca", "8a", 0.125, 0.125, 0.125], ["Mn", "16d", 0.5, 0.5, 0.5], ["P", "16g", 0.125, 0.125, 0.3351], ["O", "16g", 0.125, 0.125, 0.5401], ["O", "32h", 0.0481, 0.3667, 0.5265], ["O", "32h", 0.1133, 0.015, 0.8576]], "relaxed_in": "r²SCAN+U (U = 1.7 eV on Mn)", "starting_structure": "a calculated one from the Materials Project"}, "values": {"infrared_active_lines": 37, "strongest_line_cm-1": 471, "its_intensity_km_per_mol": 6857, "total_intensity_km_per_mol": 25018, "highest_polar_longitudinal_frequency_cm-1": 1143, "lines": [{"frequency_cm-1": 75, "symmetry": "B1u (∥ c)", "relative_intensity": 3, "raman_active": false, "kinetic_energy": "Ca 84%"}, {"frequency_cm-1": 87, "symmetry": "B3g", "relative_intensity": null, "raman_active": true, "kinetic_energy": "O 55%, Ca 24%, P 21%", "motion": "shifts PO₄ groups"}, {"frequency_cm-1": 97, "symmetry": "B2g", "relative_intensity": null, "raman_active": true, "kinetic_energy": "O 53%, Ca 39%"}, {"frequency_cm-1": 101, "symmetry": "B2u (∥ b)", "relative_intensity": 0, "raman_active": false, "kinetic_energy": "O 62%, Mn 27%", "motion": "turns PO₄ groups"}, {"frequency_cm-1": 106, "symmetry": "B1g", "relative_intensity": null, "raman_active": true, "kinetic_energy": "Ca 99%"}, {"frequency_cm-1": 120, "symmetry": "B3u (∥ a)", "relative_intensity": 0, "raman_active": false, "kinetic_energy": "Mn 43%, O 32%, Ca 21%"}, {"frequency_cm-1": 148, "symmetry": "B3u (∥ a)", "relative_intensity": 2, "raman_active": false, "kinetic_energy": "O 57%, Mn 17%, Ca 16%"}, {"frequency_cm-1": 163, "symmetry": "B2u (∥ b)", "relative_intensity": 3, "raman_active": false, "kinetic_energy": "O 40%, Ca 31%, P 19%"}, {"frequency_cm-1": 181, "symmetry": "B2g", "relative_intensity": null, "raman_active": true, "kinetic_energy": "O 76%"}, {"frequency_cm-1": 199, "symmetry": "Au", "relative_intensity": null, "raman_active": false, "kinetic_energy": "O 55%, Mn 44%"}, {"frequency_cm-1": 213, "symmetry": "B3g", "relative_intensity": null, "raman_active": true, "kinetic_energy": "O 52%, Ca 41%"}, {"frequency_cm-1": 216, "symmetry": "B2u (∥ b)", "relative_intensity": 0, "raman_active": false, "kinetic_energy": "Mn 74%, O 20%"}, {"frequency_cm-1": 219, "symmetry": "Ag", "relative_intensity": null, "raman_active": true, "kinetic_energy": "O 76%, P 24%", "motion": "shifts PO₄ groups"}, {"frequency_cm-1": 227, "symmetry": "B2g", "relative_intensity": null, "raman_active": true, "kinetic_energy": "O 79%"}, {"frequency_cm-1": 227, "symmetry": "B3u (∥ a)", "relative_intensity": 0, "raman_active": false, "kinetic_energy": "Mn 48%, O 34%, Ca 17%"}, {"frequency_cm-1": 234, "symmetry": "Au", "relative_intensity": null, "raman_active": false, "kinetic_energy": "O 52%, Mn 33%, P 15%"}, {"frequency_cm-1": 243, "symmetry": "B1u (∥ c)", "relative_intensity": 3, "raman_active": false, "kinetic_energy": "O 61%, Mn 36%"}, {"frequency_cm-1": 246, "symmetry": "B3g", "relative_intensity": null, "raman_active": true, "kinetic_energy": "O 74%", "motion": "shifts PO₄ groups"}, {"frequency_cm-1": 250, "symmetry": "B3u (∥ a)", "relative_intensity": 1, "raman_active": false, "kinetic_energy": "O 49%, Mn 29%, P 18%"}, {"frequency_cm-1": 253, "symmetry": "B2u (∥ b)", "relative_intensity": 5, "raman_active": false, "kinetic_energy": "O 66%, Mn 20%"}, {"frequency_cm-1": 260, "symmetry": "B1g", "relative_intensity": null, "raman_active": true, "kinetic_energy": "O 84%, P 16%"}, {"frequency_cm-1": 268, "symmetry": "B1u (∥ c)", "relative_intensity": 6, "raman_active": false, "kinetic_energy": "Mn 65%, O 33%"}, {"frequency_cm-1": 272, "symmetry": "B2g", "relative_intensity": null, "raman_active": true, "kinetic_energy": "O 56%, Ca 23%, P 21%", "motion": "shifts PO₄ groups"}, {"frequency_cm-1": 273, "symmetry": "Ag", "relative_intensity": null, "raman_active": true, "kinetic_energy": "O 97%", "motion": "turns PO₄ groups"}, {"frequency_cm-1": 274, "symmetry": "B3g", "relative_intensity": null, "raman_active": true, "kinetic_energy": "O 83%", "motion": "turns PO₄ groups"}, {"frequency_cm-1": 276, "symmetry": "B2u (∥ b)", "relative_intensity": 0, "raman_active": false, "kinetic_energy": "Mn 52%, O 35%"}, {"frequency_cm-1": 279, "symmetry": "Au", "relative_intensity": null, "raman_active": false, "kinetic_energy": "O 64%, Mn 27%"}, {"frequency_cm-1": 288, "symmetry": "Au", "relative_intensity": null, "raman_active": false, "kinetic_energy": "Mn 55%, O 37%"}, {"frequency_cm-1": 298, "symmetry": "B1g", "relative_intensity": null, "raman_active": true, "kinetic_energy": "O 91%"}, {"frequency_cm-1": 299, "symmetry": "B3u (∥ a)", "relative_intensity": 18, "raman_active": false, "kinetic_energy": "O 49%, Mn 43%"}, {"frequency_cm-1": 306, "symmetry": "B1u (∥ c)", "relative_intensity": 2, "raman_active": false, "kinetic_energy": "O 70%, Mn 26%"}, {"frequency_cm-1": 314, "symmetry": "B2u (∥ b)", "relative_intensity": 23, "raman_active": false, "kinetic_energy": "Mn 44%, O 38%"}, {"frequency_cm-1": 319, "symmetry": "B3g", "relative_intensity": null, "raman_active": true, "kinetic_energy": "O 88%"}, {"frequency_cm-1": 325, "symmetry": "B3u (∥ a)", "relative_intensity": 3, "raman_active": false, "kinetic_energy": "O 42%, Mn 29%, Ca 22%"}, {"frequency_cm-1": 345, "symmetry": "B3u (∥ a)", "relative_intensity": 0, "raman_active": false, "kinetic_energy": "O 68%, Mn 28%"}, {"frequency_cm-1": 348, "symmetry": "B1u (∥ c)", "relative_intensity": 9, "raman_active": false, "kinetic_energy": "O 64%, Mn 35%"}, {"frequency_cm-1": 349, "symmetry": "B2g", "relative_intensity": null, "raman_active": true, "kinetic_energy": "O 79%"}, {"frequency_cm-1": 349, "symmetry": "Au", "relative_intensity": null, "raman_active": false, "kinetic_energy": "Mn 56%, O 42%"}, {"frequency_cm-1": 354, "symmetry": "B2u (∥ b)", "relative_intensity": 0, "raman_active": false, "kinetic_energy": "O 63%"}, {"frequency_cm-1": 359, "symmetry": "B2u (∥ b)", "relative_intensity": 2, "raman_active": false, "kinetic_energy": "O 85%"}, {"frequency_cm-1": 373, "symmetry": "B3u (∥ a)", "relative_intensity": 5, "raman_active": false, "kinetic_energy": "O 76%, Mn 16%", "motion": "turns PO₄ groups"}, {"frequency_cm-1": 379, "symmetry": "B3g", "relative_intensity": null, "raman_active": true, "kinetic_energy": "O 75%"}, {"frequency_cm-1": 385, "symmetry": "B1g", "relative_intensity": null, "raman_active": true, "kinetic_energy": "O 98%"}, {"frequency_cm-1": 389, "symmetry": "B2g", "relative_intensity": null, "raman_active": true, "kinetic_energy": "O 84%", "motion": "turns PO₄ groups"}, {"frequency_cm-1": 390, "symmetry": "Ag", "relative_intensity": null, "raman_active": true, "kinetic_energy": "O 97%"}, {"frequency_cm-1": 412, "symmetry": "B1g", "relative_intensity": null, "raman_active": true, "kinetic_energy": "O 95%", "motion": "bends PO₄ groups"}, {"frequency_cm-1": 421, "symmetry": "B1u (∥ c)", "relative_intensity": 1, "raman_active": false, "kinetic_energy": "O 79%, Mn 15%", "motion": "bends PO₄ groups"}, {"frequency_cm-1": 451, "symmetry": "Au", "relative_intensity": null, "raman_active": false, "kinetic_energy": "O 95%", "motion": "bends PO₄ groups"}, {"frequency_cm-1": 463, "symmetry": "Ag", "relative_intensity": null, "raman_active": true, "kinetic_energy": "O 92%", "motion": "bends PO₄ groups"}, {"frequency_cm-1": 471, "symmetry": "B2u (∥ b)", "relative_intensity": 100, "raman_active": false, "kinetic_energy": "O 85%", "motion": "stretches Mn–O"}, {"frequency_cm-1": 483, "symmetry": "B3u (∥ a)", "relative_intensity": 43, "raman_active": false, "kinetic_energy": "O 87%", "motion": "stretches Mn–O"}, {"frequency_cm-1": 488, "symmetry": "B1u (∥ c)", "relative_intensity": 2, "raman_active": false, "kinetic_energy": "O 79%", "motion": "bends PO₄ groups"}, {"frequency_cm-1": 495, "symmetry": "Ag", "relative_intensity": null, "raman_active": true, "kinetic_energy": "O 95%", "motion": "bends PO₄ groups"}, {"frequency_cm-1": 497, "symmetry": "B1g", "relative_intensity": null, "raman_active": true, "kinetic_energy": "O 87%", "motion": "bends PO₄ groups"}, {"frequency_cm-1": 516, "symmetry": "Au", "relative_intensity": null, "raman_active": false, "kinetic_energy": "O 86%", "motion": "bends PO₄ groups"}, {"frequency_cm-1": 526, "symmetry": "B3g", "relative_intensity": null, "raman_active": true, "kinetic_energy": "O 72%, P 27%", "motion": "bends PO₄ groups"}, {"frequency_cm-1": 532, "symmetry": "B3u (∥ a)", "relative_intensity": 2, "raman_active": false, "kinetic_energy": "O 69%, P 28%", "motion": "bends PO₄ groups"}, {"frequency_cm-1": 555, "symmetry": "B1u (∥ c)", "relative_intensity": 0, "raman_active": false, "kinetic_energy": "Mn 60%, O 40%", "motion": "stretches Mn–O"}, {"frequency_cm-1": 560, "symmetry": "B2g", "relative_intensity": null, "raman_active": true, "kinetic_energy": "O 73%, P 25%", "motion": "bends PO₄ groups"}, {"frequency_cm-1": 574, "symmetry": "B2u (∥ b)", "relative_intensity": 2, "raman_active": false, "kinetic_energy": "O 75%, P 20%", "motion": "bends PO₄ groups"}, {"frequency_cm-1": 592, "symmetry": "Au", "relative_intensity": null, "raman_active": false, "kinetic_energy": "Mn 62%, O 35%", "motion": "stretches Mn–O"}, {"frequency_cm-1": 597, "symmetry": "B3u (∥ a)", "relative_intensity": 0, "raman_active": false, "kinetic_energy": "O 74%, P 21%", "motion": "bends PO₄ groups"}, {"frequency_cm-1": 602, "symmetry": "Au", "relative_intensity": null, "raman_active": false, "kinetic_energy": "O 75%, P 22%", "motion": "bends PO₄ groups"}, {"frequency_cm-1": 606, "symmetry": "B3g", "relative_intensity": null, "raman_active": true, "kinetic_energy": "O 77%, P 23%", "motion": "bends PO₄ groups"}, {"frequency_cm-1": 610, "symmetry": "B1u (∥ c)", "relative_intensity": 6, "raman_active": false, "kinetic_energy": "O 66%, P 21%", "motion": "bends PO₄ groups"}, {"frequency_cm-1": 615, "symmetry": "B1g", "relative_intensity": null, "raman_active": true, "kinetic_energy": "O 85%", "motion": "bends PO₄ groups"}, {"frequency_cm-1": 616, "symmetry": "B2g", "relative_intensity": null, "raman_active": true, "kinetic_energy": "O 79%, P 21%", "motion": "bends PO₄ groups"}, {"frequency_cm-1": 618, "symmetry": "Ag", "relative_intensity": null, "raman_active": true, "kinetic_energy": "O 82%, P 18%", "motion": "bends PO₄ groups"}, {"frequency_cm-1": 630, "symmetry": "B2u (∥ b)", "relative_intensity": 5, "raman_active": false, "kinetic_energy": "O 72%, P 21%", "motion": "bends PO₄ groups"}, {"frequency_cm-1": 810, "symmetry": "B3g", "relative_intensity": null, "raman_active": true, "kinetic_energy": "O 97%", "motion": "stretches Mn–O"}, {"frequency_cm-1": 812, "symmetry": "B2g", "relative_intensity": null, "raman_active": true, "kinetic_energy": "O 98%", "motion": "stretches Mn–O"}, {"frequency_cm-1": 969, "symmetry": "B3u (∥ a)", "relative_intensity": 19, "raman_active": false, "kinetic_energy": "O 62%, P 37%", "motion": "stretches P–O antisymmetrically"}, {"frequency_cm-1": 970, "symmetry": "B1g", "relative_intensity": null, "raman_active": true, "kinetic_energy": "O 100%", "motion": "stretches P–O symmetrically"}, {"frequency_cm-1": 971, "symmetry": "Au", "relative_intensity": null, "raman_active": false, "kinetic_energy": "O 99%", "motion": "stretches P–O symmetrically"}, {"frequency_cm-1": 974, "symmetry": "B1u (∥ c)", "relative_intensity": 5, "raman_active": false, "kinetic_energy": "O 96%", "motion": "stretches P–O symmetrically"}, {"frequency_cm-1": 985, "symmetry": "Ag", "relative_intensity": null, "raman_active": true, "kinetic_energy": "O 99%", "motion": "stretches P–O symmetrically"}, {"frequency_cm-1": 988, "symmetry": "B2u (∥ b)", "relative_intensity": 28, "raman_active": false, "kinetic_energy": "O 59%, P 41%", "motion": "stretches P–O antisymmetrically"}, {"frequency_cm-1": 1009, "symmetry": "B1u (∥ c)", "relative_intensity": 39, "raman_active": false, "kinetic_energy": "O 61%, P 39%", "motion": "stretches P–O antisymmetrically"}, {"frequency_cm-1": 1011, "symmetry": "B2u (∥ b)", "relative_intensity": 2, "raman_active": false, "kinetic_energy": "O 59%, P 40%", "motion": "stretches P–O antisymmetrically"}, {"frequency_cm-1": 1014, "symmetry": "B3g", "relative_intensity": null, "raman_active": true, "kinetic_energy": "O 62%, P 38%", "motion": "stretches P–O antisymmetrically"}, {"frequency_cm-1": 1016, "symmetry": "B2g", "relative_intensity": null, "raman_active": true, "kinetic_energy": "O 60%, P 40%", "motion": "stretches P–O antisymmetrically"}, {"frequency_cm-1": 1022, "symmetry": "B3u (∥ a)", "relative_intensity": 22, "raman_active": false, "kinetic_energy": "O 59%, P 40%", "motion": "stretches P–O antisymmetrically"}, {"frequency_cm-1": 1034, "symmetry": "Ag", "relative_intensity": null, "raman_active": true, "kinetic_energy": "O 61%, P 39%", "motion": "stretches P–O antisymmetrically"}, {"frequency_cm-1": 1036, "symmetry": "Au", "relative_intensity": null, "raman_active": false, "kinetic_energy": "O 61%, P 39%", "motion": "stretches P–O antisymmetrically"}, {"frequency_cm-1": 1057, "symmetry": "B3g", "relative_intensity": null, "raman_active": true, "kinetic_energy": "O 66%, P 34%", "motion": "stretches P–O antisymmetrically"}, {"frequency_cm-1": 1065, "symmetry": "B2g", "relative_intensity": null, "raman_active": true, "kinetic_energy": "O 63%, P 37%", "motion": "stretches P–O antisymmetrically"}, {"frequency_cm-1": 1133, "symmetry": "B1g", "relative_intensity": null, "raman_active": true, "kinetic_energy": "O 59%, P 41%", "motion": "stretches P–O antisymmetrically"}]}, "ground_state": {"method": "r²SCAN+U", "program": "dft", "energy_above_hull_meV_per_atom": 90, "magnetic_order": "antiferromagnetic"}, "notes_on_the_results": {"notes": ["The Born charges, as means over directions and each element's atoms, are 2.63 for Ca, 5.91 for Mn, 4.32 for P and −2.31 for O. A line's dipole needn't follow from the mean Born charges, since their principal values run from 3.52 to 9.83 for Mn, from 3.17 to 4.91 for P and from −8.19 to −0.87 for O."]}, "run_times": {"this_property": ["r²SCAN+U finite-difference Γ-point phonons with their ground state (30 atoms, 135 k-points, spin-polarised): 41 min on 16 vCPUs (Intel Xeon).", "r²SCAN+U single point with Berry-phase polarisation, 24 runs (30 atoms, 6×6×6 k-mesh, spin-polarised): 51 s to 7.2 min each on 16 vCPUs, summing to 61 min.", "HSE06 single point (30 atoms, 32 k-points, spin-polarised): 7.3 min on 16 vCPUs (Intel Xeon).", "HSE06 DFPT permittivity and Born charges with their ground state (30 atoms, 32 k-points, spin-polarised): 71 min on 32 vCPUs (Intel Xeon).", "Together these used 67 vCPU-hours."]}}